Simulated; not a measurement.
{"material": "amorphous Ba₀.₈Nb₀.₂O₁.₃ on Si", "family": "amorphous insulators on silicon, germanium and other cubic channels", "design": {"channel": "Si", "host": "Ba", "guest": "Nb", "share": 0.2, "nitrogen": 0}, "what": "one periodic stack of amorphous Ba₀.₈Nb₀.₂O₁.₃ and Si(001), with two interfaces", "formula": "Ba32Nb8O68Si88", "method": "A stack is periodic, with two abrupt interfaces on Si(001), and has no native oxide, interlayer, hydrogen or fixed charge. The insulator has just enough extra anions to take the electrons of the faces' cut bonds. The insulator was melted and quenched between the faces by the learned potential PET-MAD, with every mass set to 25 u, under restraints that keep the channel whole, its back bonds free of anions, the anions apart and the film unpolarised. Then r²SCAN relaxed it for up to about eight steps at one k-point, with the channel's inner planes held, and lined up the two sides by the potentials at their atoms. The insulator's edges are medians over 6 cells of the glass alone, which PET-MAD quenched and r²SCAN relaxed. They are from PBE0 with 1/ε∞ of exact exchange, in one snapshot of PET-MAD's zero-point and 300 K vibrations. The channel's edges are HSE06's at r²SCAN's lattice, with the valence edge raised as spin–orbit coupling raises r²SCAN's. The code is our DFT code, but for the channel's lattice and spin–orbit shift and the glass's ε∞, which are VASP's.", "check_against_measurements": {"summary": "This method failed its check, against internal photoemission from one group on 12 channels and photoemission from seven groups on silicon. Between channels, a change in the insulator's conduction edge over the channel's valence edge was 0.68 eV off (root mean square), where 0.5 was allowed and predicting no change gives 0.70. A change of insulator was 0.69 eV off for electrons, against 0.64, and 0.87 for holes, against 0.92. Without silica, both were about twice as far off as predicting no change. Against internal photoemission, the conduction edges of insulators other than silica lay 0.5 eV too low on silicon, on average, and 0.5 eV too high on germanium. Barriers for holes were 0.7 eV too high on average, and Al₂O₃'s and HfO₂'s on silicon 0.9 to 2.3 eV too high. Nine of the alloy channels weren't compared, SiGe among them. The channel's gap, which the barrier for electrons subtracts, is unchecked, as are the density, the permittivity and the bonds.", "properties": {}}, "caveats": ["The potential feels no long-range field, and it sets where the ions near the interface end up, and so the interface's dipole. Melting eight pairs again in r²SCAN moved their mean barriers by up to 0.7 eV, and the standard errors leave that out.", "A stack has a gap if r²SCAN gives it over 0.3 eV at its one k-point. The others are averaged in, and the mean is unsound if they are the majority.", "By our own rule, a cell is partly crystallised if its cations' strongest Bragg peak is over half a perfect crystal's. Glassy ones have 0.15 to 0.4 of it, and some lie between.", "The hybrid's gaps of these glasses can miss those of real films by about 2 eV either way. Silica's is 9.9 eV against a measured 8.9 (Afanas'ev and Stesmans, 2000)."], "this_stack": {"electron_barrier_ev": 0.922, "hole_barrier_ev": 2.572, "r2scan_gap_at_one_k_point_ev": 1.182}, "mean_of_all_stacks": {"electron_barrier_ev": 1.094, "hole_barrier_ev": 2.401, "percent_with_a_gap": 80.0}, "partly_crystallised": false, "strongest_bragg_peak_of_the_cations": 0.25, "mean_atom_of_the_channel_faces": {"bonds_to_insulator_anions": 2.0, "bonds_to_insulator_cations": 0.0, "bonds_along_the_face": 0.0, "share_with_under_four_bonds": 0.0}, "largest_force_left_ev_angstrom": 0.155, "quench_ps": 13.8, "structure_from_learned_potential": {"lattice_angstrom": [[10.88, 0.0, 0.0], [0.0, 10.88, 0.0], [0.0, 0.0, 36.556]], "sites_fractional": [["Si", 0.0222, 0.0159, 0.3738], ["Si", 0.2286, 0.2271, 0.3733], ["Si", 0.9811, 0.4814, 0.371], ["Si", 0.2672, 0.7665, 0.3721], ["Si", 0.4769, 0.9814, 0.3708], ["Si", 0.7711, 0.2683, 0.3714], ["Si", 0.515, 0.5218, 0.3721], ["Si", 0.7331, 0.7248, 0.374], ["Si", 0.1259, 0.3724, 0.3356], ["Si", 0.3712, 0.1246, 0.3346], ["Si", 0.1246, 0.8742, 0.3354], ["Si", 0.3727, 0.6244, 0.3348], ["Si", 0.622, 0.3738, 0.336], ["Si", 0.8774, 0.1214, 0.3359], ["Si", 0.628, 0.8738, 0.3368], ["Si", 0.8745, 0.6248, 0.3351], ["Si", 0.9996, 0.2491, 0.2978], ["Si", 0.2482, 0.9986, 0.2972], ["Si", 0.9995, 0.7503, 0.2982], ["Si", 0.2489, 0.4983, 0.2981], ["Si", 0.4987, 0.2494, 0.2982], ["Si", 0.7501, 0.9992, 0.2986], ["Si", 0.5008, 0.7506, 0.2981], ["Si", 0.7484, 0.4991, 0.2978], ["Si", 0.125, 0.125, 0.2604], ["Si", 0.375, 0.375, 0.2604], ["Si", 0.125, 0.625, 0.2604], ["Si", 0.375, 0.875, 0.2604], ["Si", 0.625, 0.125, 0.2604], ["Si", 0.875, 0.375, 0.2604], ["Si", 0.625, 0.625, 0.2604], ["Si", 0.875, 0.875, 0.2604], ["Si", 0.0, 0.0, 0.2232], ["Si", 0.25, 0.25, 0.2232], ["Si", 0.0, 0.5, 0.2232], ["Si", 0.25, 0.75, 0.2232], ["Si", 0.5, 0.0, 0.2232], ["Si", 0.75, 0.25, 0.2232], ["Si", 0.5, 0.5, 0.2232], ["Si", 0.75, 0.75, 0.2232], ["Si", 0.125, 0.375, 0.186], ["Si", 0.375, 0.125, 0.186], ["Si", 0.125, 0.875, 0.186], ["Si", 0.375, 0.625, 0.186], ["Si", 0.625, 0.375, 0.186], ["Si", 0.875, 0.125, 0.186], ["Si", 0.625, 0.875, 0.186], ["Si", 0.875, 0.625, 0.186], ["Si", 0.0, 0.25, 0.1488], ["Si", 0.25, 0.0, 0.1488], ["Si", 0.0, 0.75, 0.1488], ["Si", 0.25, 0.5, 0.1488], ["Si", 0.5, 0.25, 0.1488], ["Si", 0.75, 0.0, 0.1488], ["Si", 0.5, 0.75, 0.1488], ["Si", 0.75, 0.5, 0.1488], ["Si", 0.125, 0.125, 0.1116], ["Si", 0.375, 0.375, 0.1116], ["Si", 0.125, 0.625, 0.1116], ["Si", 0.375, 0.875, 0.1116], ["Si", 0.625, 0.125, 0.1116], ["Si", 0.875, 0.375, 0.1116], ["Si", 0.625, 0.625, 0.1116], ["Si", 0.875, 0.875, 0.1116], ["Si", 0.001, 0.9988, 0.0745], ["Si", 0.2531, 0.2467, 0.0743], ["Si", 0.0009, 0.499, 0.0736], ["Si", 0.251, 0.7511, 0.073], ["Si", 0.499, 0.9991, 0.0723], ["Si", 0.7496, 0.2496, 0.0737], ["Si", 0.5008, 0.4993, 0.0745], ["Si", 0.7513, 0.7481, 0.0733], ["Si", 0.1273, 0.3712, 0.0378], ["Si", 0.3733, 0.1241, 0.0339], ["Si", 0.1255, 0.8769, 0.0356], ["Si", 0.379, 0.6249, 0.0365], ["Si", 0.6227, 0.3724, 0.0363], ["Si", 0.8746, 0.1226, 0.0372], ["Si", 0.6237, 0.8709, 0.0349], ["Si", 0.8804, 0.6239, 0.035], ["Si", 0.0202, 0.2273, 0.0012], ["Si", 0.2262, 0.0196, 0.9959], ["Si", 0.9825, 0.7723, 0.9977], ["Si", 0.2653, 0.4835, 0.0012], ["Si", 0.4767, 0.2732, 0.9967], ["Si", 0.7675, 0.9823, 0.9995], ["Si", 0.5248, 0.7208, 0.9965], ["Si", 0.7381, 0.51, 0.0], ["O", 0.0239, 0.7491, 0.9564], ["Nb", 0.0142, 0.7588, 0.8362], ["Ba", 0.3098, 0.3524, 0.5816], ["O", 0.8001, 0.9409, 0.4967], ["O", 0.1439, 0.8757, 0.4955], ["O", 0.3107, 0.2427, 0.8637], ["Ba", 0.5054, 0.0052, 0.9368], ["O", 0.8736, 0.8767, 0.9915], ["Ba", 0.8998, 0.3536, 0.4558], ["O", 0.6624, 0.5159, 0.6974], ["O", 0.8507, 0.7257, 0.7138], ["O", 0.0461, 0.8291, 0.7912], ["O", 0.731, 0.4524, 0.5021], ["Ba", 0.9939, 0.0326, 0.5187], ["O", 0.5895, 0.2071, 0.5037], ["O", 0.2529, 0.1832, 0.6299], ["O", 0.5136, 0.0355, 0.4105], ["Nb", 0.4382, 0.8426, 0.6083], ["O", 0.7124, 0.3509, 0.8952], ["O", 0.7756, 0.4477, 0.9606], ["O", 0.5145, 0.0212, 0.8682], ["O", 0.1747, 0.5261, 0.5801], ["O", 0.6308, 0.6123, 0.9875], ["Ba", 0.2021, 0.3334, 0.9189], ["Ba", 0.366, 0.8412, 0.7212], ["O", 0.4011, 0.4426, 0.6405], ["O", 0.5943, 0.2137, 0.7741], ["O", 0.9012, 0.1718, 0.8987], ["O", 0.7963, 0.5363, 0.768], ["O", 0.773, 0.758, 0.4153], ["Ba", 0.2377, 0.4959, 0.4405], ["O", 0.812, 0.0216, 0.8349], ["Nb", 0.723, 0.6296, 0.7317], ["Ba", 0.1281, 0.0023, 0.6347], ["Nb", 0.4524, 0.142, 0.757], ["O", 0.1245, 0.129, 0.9855], ["O", 0.5134, 0.7439, 0.5744], ["Nb", 0.4027, 0.5972, 0.8465], ["O", 0.1267, 0.1207, 0.3837], ["Ba", 0.9011, 0.9136, 0.9168], ["Nb", 0.5937, 0.368, 0.5213], ["O", 0.264, 0.6223, 0.7149], ["O", 0.9736, 0.9621, 0.4118], ["O", 0.2689, 0.8348, 0.5988], ["Ba", 0.4695, 0.1895, 0.6455], ["O", 0.1021, 0.8378, 0.8736], ["Ba", 0.6004, 0.9496, 0.5285], ["Ba", 0.2408, 0.735, 0.9303], ["Ba", 0.6119, 0.8777, 0.8255], ["O", 0.5721, 0.3773, 0.5718], ["O", 0.3942, 0.766, 0.8449], ["Nb", 0.907, 0.1534, 0.8457], ["O", 0.0219, 0.5226, 0.4115], ["O", 0.8506, 0.759, 0.8517], ["O", 0.2237, 0.7269, 0.4127], ["Ba", 0.9941, 0.4619, 0.5414], ["O", 0.3289, 0.2607, 0.7601], ["O", 0.7319, 0.2279, 0.4124], ["O", 0.8539, 0.2883, 0.8195], ["O", 0.4579, 0.0943, 0.708], ["Ba", 0.8037, 0.5144, 0.8411], ["O", 0.1705, 0.9294, 0.6939], ["O", 0.0561, 0.3799, 0.7492], ["O", 0.0446, 0.5939, 0.8263], ["O", 0.4574, 0.7592, 0.6526], ["O", 0.0962, 0.5727, 0.4926], ["Ba", 0.0035, 0.7475, 0.4496], ["O", 0.2104, 0.5304, 0.9634], ["Ba", 0.5421, 0.4834, 0.929], ["O", 0.8768, 0.3737, 0.3794], ["O", 0.954, 0.143, 0.708], ["Ba", 0.156, 0.2349, 0.7064], ["Ba", 0.2397, 0.6153, 0.6462], ["O", 0.5202, 0.2402, 0.956], ["Ba", 0.5913, 0.6421, 0.4606], ["O", 0.3715, 0.3814, 0.9873], ["Ba", 0.5872, 0.5509, 0.6289], ["Ba", 0.1671, 0.3543, 0.8136], ["Ba", 0.5046, 0.2614, 0.4341], ["Ba", 0.7474, 0.9896, 0.432], ["O", 0.0659, 0.1299, 0.8309], ["O", 0.4693, 0.4864, 0.4128], ["O", 0.5846, 0.7096, 0.7499], ["Ba", 0.2775, 0.0042, 0.846], ["O", 0.4744, 0.8159, 0.4852], ["O", 0.9615, 0.4245, 0.8966], ["O", 0.3264, 0.5383, 0.8887], ["O", 0.5657, 0.5523, 0.8552], ["Nb", 0.8561, 0.3349, 0.9228], ["Ba", 0.4273, 0.4935, 0.7388], ["Ba", 0.312, 0.9285, 0.4515], ["O", 0.0034, 0.2597, 0.507], ["O", 0.3742, 0.8728, 0.3804], ["Ba", 0.9721, 0.9331, 0.7306], ["O", 0.417, 0.999, 0.7828], ["O", 0.4634, 0.4454, 0.4976], ["Ba", 0.5387, 0.2388, 0.851], ["O", 0.3436, 0.523, 0.8041], ["O", 0.275, 0.9664, 0.9579], ["O", 0.5042, 0.999, 0.6019], ["O", 0.9674, 0.2852, 0.9635], ["Ba", 0.8347, 0.2946, 0.7465], ["O", 0.7293, 0.0225, 0.959], ["Ba", 0.2539, 0.7042, 0.5323], ["O", 0.281, 0.2771, 0.4115], ["O", 0.4747, 0.7561, 0.9567], ["O", 0.6217, 0.6248, 0.3813], ["Ba", 0.0591, 0.605, 0.7504]]}, "structure_after_r2scan": {"lattice_angstrom": [[10.88, 0.0, 0.0], [0.0, 10.88, 0.0], [0.0, 0.0, 36.556]], "sites_fractional": [["Si", 0.0239, 0.0176, 0.3735], ["Si", 0.2305, 0.228, 0.3737], ["Si", 0.9823, 0.4834, 0.3714], ["Si", 0.2695, 0.7669, 0.3724], ["Si", 0.4772, 0.9818, 0.3705], ["Si", 0.7726, 0.272, 0.3713], ["Si", 0.5133, 0.5234, 0.3719], ["Si", 0.7318, 0.725, 0.3738], ["Si", 0.1271, 0.3739, 0.3364], ["Si", 0.3718, 0.1253, 0.3345], ["Si", 0.1253, 0.8739, 0.3358], ["Si", 0.3727, 0.6252, 0.3346], ["Si", 0.6218, 0.3747, 0.3363], ["Si", 0.8779, 0.1236, 0.3362], ["Si", 0.6285, 0.8746, 0.3367], ["Si", 0.875, 0.6258, 0.3354], ["Si", 0.0008, 0.2505, 0.298], ["Si", 0.2483, 0.9988, 0.2973], ["Si", 0.9999, 0.7506, 0.2981], ["Si", 0.2491, 0.4984, 0.298], ["Si", 0.4995, 0.2497, 0.2981], ["Si", 0.7511, 0.0002, 0.2986], ["Si", 0.5011, 0.7512, 0.298], ["Si", 0.7487, 0.4997, 0.298], ["Si", 0.125, 0.125, 0.2604], ["Si", 0.375, 0.375, 0.2604], ["Si", 0.125, 0.625, 0.2604], ["Si", 0.375, 0.875, 0.2604], ["Si", 0.625, 0.125, 0.2604], ["Si", 0.875, 0.375, 0.2604], ["Si", 0.625, 0.625, 0.2604], ["Si", 0.875, 0.875, 0.2604], ["Si", 0.0, 0.0, 0.2232], ["Si", 0.25, 0.25, 0.2232], ["Si", 0.0, 0.5, 0.2232], ["Si", 0.25, 0.75, 0.2232], ["Si", 0.5, 0.0, 0.2232], ["Si", 0.75, 0.25, 0.2232], ["Si", 0.5, 0.5, 0.2232], ["Si", 0.75, 0.75, 0.2232], ["Si", 0.125, 0.375, 0.186], ["Si", 0.375, 0.125, 0.186], ["Si", 0.125, 0.875, 0.186], ["Si", 0.375, 0.625, 0.186], ["Si", 0.625, 0.375, 0.186], ["Si", 0.875, 0.125, 0.186], ["Si", 0.625, 0.875, 0.186], ["Si", 0.875, 0.625, 0.186], ["Si", 0.0, 0.25, 0.1488], ["Si", 0.25, 0.0, 0.1488], ["Si", 0.0, 0.75, 0.1488], ["Si", 0.25, 0.5, 0.1488], ["Si", 0.5, 0.25, 0.1488], ["Si", 0.75, 0.0, 0.1488], ["Si", 0.5, 0.75, 0.1488], ["Si", 0.75, 0.5, 0.1488], ["Si", 0.125, 0.125, 0.1116], ["Si", 0.375, 0.375, 0.1116], ["Si", 0.125, 0.625, 0.1116], ["Si", 0.375, 0.875, 0.1116], ["Si", 0.625, 0.125, 0.1116], ["Si", 0.875, 0.375, 0.1116], ["Si", 0.625, 0.625, 0.1116], ["Si", 0.875, 0.875, 0.1116], ["Si", 0.0012, 0.9992, 0.0748], ["Si", 0.2512, 0.2482, 0.0741], ["Si", 0.0013, 0.4981, 0.0737], ["Si", 0.2518, 0.7508, 0.0737], ["Si", 0.4983, 0.9999, 0.0727], ["Si", 0.7492, 0.2502, 0.0742], ["Si", 0.5014, 0.4989, 0.0747], ["Si", 0.7518, 0.7475, 0.0735], ["Si", 0.1245, 0.3709, 0.0367], ["Si", 0.3738, 0.1262, 0.0344], ["Si", 0.1271, 0.8767, 0.0367], ["Si", 0.3792, 0.6255, 0.0372], ["Si", 0.6233, 0.3719, 0.0366], ["Si", 0.8742, 0.1243, 0.0381], ["Si", 0.6232, 0.8716, 0.036], ["Si", 0.8811, 0.6229, 0.0353], ["Si", 0.0163, 0.2247, 0.0003], ["Si", 0.2268, 0.0202, 0.9976], ["Si", 0.9835, 0.773, 0.9995], ["Si", 0.2667, 0.4844, 0.0021], ["Si", 0.4777, 0.275, 0.9972], ["Si", 0.7683, 0.9829, 0.0015], ["Si", 0.5266, 0.7214, 0.9981], ["Si", 0.7384, 0.5092, 0.0009], ["O", 0.0263, 0.7534, 0.958], ["Nb", 0.0282, 0.7817, 0.8404], ["Ba", 0.289, 0.3812, 0.5896], ["O", 0.7652, 0.9829, 0.4958], ["O", 0.1281, 0.9012, 0.493], ["O", 0.2988, 0.2534, 0.8627], ["Ba", 0.5089, 0.0071, 0.9395], ["O", 0.8751, 0.8782, 0.9937], ["Ba", 0.8671, 0.3889, 0.4567], ["O", 0.6675, 0.5751, 0.6983], ["O", 0.8501, 0.7836, 0.7243], ["O", 0.0763, 0.8577, 0.7977], ["O", 0.6872, 0.4941, 0.4988], ["Ba", 0.9726, 0.0617, 0.5115], ["O", 0.5325, 0.2599, 0.5051], ["O", 0.244, 0.2051, 0.6371], ["O", 0.5139, 0.0395, 0.41], ["Nb", 0.4125, 0.8776, 0.6092], ["O", 0.7073, 0.3645, 0.8935], ["O", 0.7753, 0.4473, 0.9611], ["O", 0.5095, 0.0295, 0.8706], ["O", 0.1428, 0.5421, 0.5913], ["O", 0.6332, 0.6137, 0.9886], ["Ba", 0.1958, 0.3499, 0.9184], ["Ba", 0.3653, 0.8633, 0.7245], ["O", 0.3888, 0.4677, 0.6472], ["O", 0.5849, 0.2767, 0.7623], ["O", 0.8869, 0.1791, 0.8918], ["O", 0.7901, 0.5723, 0.7706], ["O", 0.7707, 0.761, 0.4153], ["Ba", 0.2333, 0.4964, 0.4434], ["O", 0.7828, 0.0713, 0.8179], ["Nb", 0.7229, 0.6773, 0.7362], ["Ba", 0.1007, 0.0322, 0.6482], ["Nb", 0.4516, 0.177, 0.7542], ["O", 0.1197, 0.1234, 0.986], ["O", 0.4789, 0.7731, 0.5755], ["Nb", 0.4084, 0.6151, 0.8464], ["O", 0.1316, 0.1185, 0.3841], ["Ba", 0.9232, 0.94, 0.9224], ["Nb", 0.5489, 0.4221, 0.5209], ["O", 0.2722, 0.6416, 0.7184], ["O", 0.9777, 0.9658, 0.4123], ["O", 0.2429, 0.8726, 0.6029], ["Ba", 0.463, 0.211, 0.6473], ["O", 0.1123, 0.856, 0.8791], ["Ba", 0.5648, 0.9934, 0.526], ["Ba", 0.2445, 0.741, 0.933], ["Ba", 0.6103, 0.8892, 0.8265], ["O", 0.5417, 0.4311, 0.5717], ["O", 0.3803, 0.7806, 0.8404], ["Nb", 0.8957, 0.1742, 0.8383], ["O", 0.0198, 0.5266, 0.4123], ["O", 0.863, 0.7975, 0.853], ["O", 0.2245, 0.7284, 0.4132], ["Ba", 0.9864, 0.4933, 0.5428], ["O", 0.3174, 0.2836, 0.7557], ["O", 0.7321, 0.2339, 0.4128], ["O", 0.8738, 0.3265, 0.8172], ["O", 0.4527, 0.1044, 0.7081], ["Ba", 0.8095, 0.5416, 0.8438], ["O", 0.1501, 0.9095, 0.701], ["O", 0.0486, 0.4305, 0.7482], ["O", 0.0508, 0.616, 0.8304], ["O", 0.4383, 0.7962, 0.6537], ["O", 0.0952, 0.5957, 0.4945], ["Ba", 0.0033, 0.7507, 0.4464], ["O", 0.2136, 0.5333, 0.964], ["Ba", 0.5401, 0.494, 0.9298], ["O", 0.8773, 0.3771, 0.3805], ["O", 0.9823, 0.1757, 0.7041], ["Ba", 0.1617, 0.3118, 0.7012], ["Ba", 0.2183, 0.6593, 0.6512], ["O", 0.5219, 0.2426, 0.9563], ["Ba", 0.5571, 0.6794, 0.4573], ["O", 0.3729, 0.3832, 0.988], ["Ba", 0.5635, 0.5901, 0.6308], ["Ba", 0.1632, 0.3738, 0.8109], ["Ba", 0.5049, 0.2659, 0.4321], ["Ba", 0.7465, 0.9958, 0.4278], ["O", 0.0493, 0.1326, 0.8222], ["O", 0.4629, 0.4906, 0.4126], ["O", 0.5832, 0.7504, 0.756], ["Ba", 0.2734, 0.0173, 0.845], ["O", 0.436, 0.8506, 0.4865], ["O", 0.9576, 0.4304, 0.8982], ["O", 0.3358, 0.5517, 0.8888], ["O", 0.5748, 0.5983, 0.8569], ["Nb", 0.8489, 0.3368, 0.9215], ["Ba", 0.4409, 0.5131, 0.7392], ["Ba", 0.2804, 0.9632, 0.4461], ["O", 0.9774, 0.2939, 0.5067], ["O", 0.3773, 0.8719, 0.3816], ["Ba", 0.9773, 0.9875, 0.7442], ["O", 0.4369, 0.0505, 0.7881], ["O", 0.4204, 0.5114, 0.5006], ["Ba", 0.5277, 0.2407, 0.8508], ["O", 0.3613, 0.523, 0.8059], ["O", 0.2782, 0.9675, 0.9597], ["O", 0.4871, 0.0298, 0.6016], ["O", 0.9608, 0.272, 0.961], ["Ba", 0.8391, 0.3399, 0.7448], ["O", 0.7338, 0.0263, 0.9607], ["Ba", 0.2554, 0.7419, 0.5282], ["O", 0.2804, 0.2743, 0.4129], ["O", 0.478, 0.7566, 0.9579], ["O", 0.6202, 0.6258, 0.382], ["Ba", 0.0663, 0.6567, 0.7514]]}, "definitions": "The barrier for holes is the channel's valence edge less the insulator's, and that for electrons is the insulator's conduction edge less the channel's. By our own rule, the glass's valence edge passes over one filled level for every 20 anions, which in oxides usually puts it 0.2 to 0.7 eV under the highest, and with nitrogen can put it further. Its conduction edge passes over up to as many empty levels that are spread over fewer than ten atoms.", "run_times": ["r²SCAN and HSE06 on the channel's crystal in our DFT code (8 atoms): 26 s on 16 vCPUs (Intel Xeon).", "melt, quench and vibrations of the glass with PET-MAD, 6 runs (92 atoms): 1,132 to 1,307 s each on 4 vCPUs (Intel Xeon).", "r²SCAN relaxation of the glass in our DFT code, 6 runs (92 atoms): 484 to 1,802 s each on 16 vCPUs (Intel Xeon).", "levels of the glass in our DFT code, once with HSE06 and twice with dielectric-dependent PBE0, 6 runs (92 atoms): 371 to 509 s each on 16 vCPUs (Intel Xeon).", "melt and quench of the insulator on the channel with PET-MAD, 10 runs (196 atoms): 357 to 986 s each on 16 vCPUs (AMD EPYC, Intel Xeon).", "r²SCAN relaxation of the stack in our DFT code, 10 runs (196 atoms): 131 to 305 s each on 16 vCPUs (Intel Xeon)."]}